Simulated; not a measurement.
{"formula": "YInSe2", "space_group": "R3m", "property": "spin–orbit splittings at the band edges", "method": {"name": "r²SCAN with spin–orbit coupling", "program": "dft", "known_error": "In our tests on 11 semiconductors with no atom heavier than tellurium, r²SCAN's split-off energies were typically 5% under the measured ones (in Carrier and Wei, arXiv:cond-mat/0403409), while its gaps are usually too narrow, and its spin splittings have had only one test against measurement (Sakano et al., arXiv:1205.3005)."}, "notes": ["The bands, and so the gap, were made self-consistent with spin–orbit coupling, with no atom moved.", "Coordinates of k are in the reciprocal axes of the conventional cell."], "caution": "The crystal's structure or ground state is in some doubt; see the notes after the results.", "values": {"r²SCAN_gap_without_the_coupling_eV": 0.74, "r²SCAN_gap_with_the_coupling_eV": 0.71, "valence_top_at": "zone-boundary point k = (0, 0, 1.5)", "conduction_bottom_at": "zone-boundary point k = (0, 0.5, 1)", "valence_spin_splitting_meV": 0, "valence_spin_splitting_coefficient_α_eV_Å": "under 0.05", "conduction_spin_splitting_meV": 0, "conduction_spin_splitting_coefficient_α_eV_Å": 0.12}, "structure": {"cell": {"a": 4.089, "c": 23.401}, "sites": [["Y", "3a", 0, 0, 0], ["In", "3a", 0, 0, 0.1694], ["Se", "3a", 0, 0, 0.4019], ["Se", "3a", 0, 0, 0.5967]], "relaxed_in": "r²SCAN+rVV10", "starting_structure": "a calculated one from the Alexandria database"}, "ground_state": {"method": "r²SCAN+rVV10", "program": "dft", "energy_above_hull_meV_per_atom": 54, "magnetic_order": "none"}, "notes_on_the_results": {"notes": ["Without the coupling, neither edge is a threefold level that lies clear of the other bands, so no split-off energy is given.", "Spins at the valence edge: the band's two branches lie within 1 meV of each other. Near the zone-boundary point k = (0, 0, 1.5) they have no splitting that is linear in k, or one with a coefficient under 0.05 eV Å. The fit gives about 0.047, which is too small to be resolved here.", "Spins at the conduction edge: the band's two branches lie within 1 meV of each other. Near the zone-boundary point k = (0, 0.5, 1) they part by 2αk, with a linear coefficient α of 0.12 eV Å roughly along [1 3 −1] and next to nothing across it. The spins keep mostly to one axis, along [1 0 0]. Their component along it makes up 96% of their squared length, with each direction of k weighted by its splitting squared. The points that are equivalent to it, or nearly, have other axes, and over them all the share is 48%. Rashba's pattern makes up 43% of the spins' squared length, with the same weights.", "The remaining notes are on the crystal's structure and ground state.", "Another structure of this formula, one built by analogy with a form of TlYSe₂, in space group R-3m, lies 20 meV per atom below the crystal.", "At its size, the gap in r²SCAN+rVV10 is typically 20 to 40% too narrow, by our tests, and can be under half the real one."]}, "run_times": {"this_property": ["r²SCAN single point, 2 runs (4 atoms): 6 s (392 k-points) and 8 s (100 k-points) on 4 vCPUs (AMD EPYC).", "r²SCAN single point with band energies, 3 runs (4 atoms, 242 k-points): from 7 s (bands at 33 k-points) to 15 s (bands at 150 k-points) on 4 vCPUs (AMD EPYC), summing to 29 s.", "r²SCAN+SOC single point with band energies (4 atoms, 196 k-points, with a search for the band edges over many further k-points): 11 s on 16 vCPUs (AMD EPYC).", "Together these used 5.8 vCPU-minutes."]}}